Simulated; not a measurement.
{"property": "binding energies and charge levels of a defect pair", "host": "zinc-blende GaSb", "formula": "GaSb", "space_group": "F-43m", "defect": "a vacancy of Ga next to an interstitial H", "symbol": "v_Ga–H_i", "method": "The defects' values and the gaps are calculated by DFT, and not measured. The main ones are the hybrid HSE06's, with r²SCAN's beside them where those were obtained. The program is the DFT code, a plane-wave PAW code, at 420 eV, with one mean-value k-point in each supercell. In every functional the cell is held at r²SCAN's lattice, and the host's sites and the distances between them are r²SCAN's. At each charge r²SCAN relaxed many starts in the small cell (sites, bonds made or broken, spins and random moves), and the best of those in the main cell. HSE06 then relaxed the best few at the charges that might be stable, with further starts where a carrier might settle on one atom. In the main cell the lowest states' energies add r²SCAN's change from that k-point to a 2×2×2 mesh. Charged cells have Kumagai and Oba's correction (Phys. Rev. B 89, 195205), by our own code, with the static permittivity. Band edges are the perfect crystal's in the same functional, a hybrid's from a coarse mesh plus r²SCAN's change to a fine one, and they aren't shifted to the measured gap. As a check of the size, r²SCAN's lowest structures were relaxed again in the large cell. There is no spin–orbit coupling, dispersion term or vibrational energy. Each run's spin is collinear and fixed. Open shells with no net spin were tried only on dangling bonds in a covalent crystal, or where some moments had turned over by themselves. Holes on separate anions were mostly tried only with parallel spins, so their net spin is undecided.", "known_error": "Against 60 measured levels of pairs, most of them in Si and none a deep one in an oxide, this method's HSE06 missed by 0.09 eV on average and by at most 0.42, so close levels or spins may be in the wrong order, and 14 of the 60 came out metastable or at or beyond a band's edge. Against 18 measured binding energies HSE06 missed by 0.21 eV on average and by at most 0.74, nearly always binding too strongly. Other functionals' values weren't checked against measurements. Levels in wide-gap oxides and nitrides are probably less sure, since they move with the share of exact exchange. The large cell moved about 95% of r²SCAN's levels and bindings by 0.09 eV or less, though it tends to move a layered host's further. Searching 61 defects again, with three times the random moves, found a lower state in HSE06 for 5 of them, by 0.2 to 0.5 eV, and at 7 of 183 stable charges.", "definitions": "The two parts are nearest neighbours of their kinds of site, and an interstitial lies beside its partner or on an atom beside it. A binding energy is the separate parts' energy less the pair's, so it's positive where they attract. At a fixed charge the parts share it in the cheapest way that their counted states allow, which may leave a hole (h⁺) or an electron (e⁻) to the crystal. At a given Fermi level each has its own stable charge, and electrons come and go at that level. A neutral defect is the lowest of its neutral state and its charged ones with their carriers given to the crystal, at the band's edge or self-trapped. Each charge has the lowest sites, shape and spin that were found for it, so a level may join states on unlike sites. Levels are thermodynamic. Stable charges, structures and unlabelled values are HSE06's. A level at or just beyond an edge is of a localised state, and may lie inside the real gap, above all where HSE06's is too narrow. Another functional's values are for the same charges, from its own valence band, and may lie outside its own gap. They're left out where no such state was obtained in it, or its lowest isn't counted. A state isn't counted if a carrier has over 30% of its weight spread on the far half of the atoms, so shallow, hydrogen-like levels are missing, and such a donor or acceptor shows as charged across the gap. Nor is one in which the host breaks down at an extreme charge, by joining its anions with more holes than the parts bring or by further atoms leaving their sites, though most that have a milder charge's shape do count, as do most pairs with v_O at +2. Such states weren't searched in full. A state's energy is its cell's less the perfect cell's, with its electrons exchanged at the valence band's top and no reservoir for its atoms. Its nearest atoms are in Å from its middle. An atom's moment is the spin in its share of the cell, which can be a neighbour's dangling bond's. A small v is a vacancy.", "notes_with_values_in_HSE06_unless_they_name_another_method": ["Some of these results are doubtful; see the notes after them."], "band_gap_eV": {"HSE06": 0.76, "r2SCAN": 0.41}, "binding_energies": {"at_fixed_charge": [{"reaction": "v_Ga(-2) + H_i(+1) → v_Ga–H_i(-1)", "binding_eV": {"HSE06": 1.4}}, {"reaction": "v_Ga(-3) + H_i(+1) → v_Ga–H_i(-2)", "binding_eV": {"HSE06": 1.57, "r2SCAN": 1.49, "r2SCAN_in_the_large_cell": 1.48}}], "by_fermi_level_in_HSE06": [{"fermi_level": "the valence band's top", "reaction": "v_Ga(-1) + H_i(+1) + e⁻ → v_Ga–H_i(-1)", "binding_eV": {"HSE06": 1.13}}, {"fermi_level": "mid-gap", "reaction": "v_Ga(-2) + H_i(+1) + e⁻ → v_Ga–H_i(-2)", "binding_eV": {"HSE06": 1.54}}, {"fermi_level": "the conduction band's bottom", "reaction": "v_Ga(-3) + H_i(-1) → v_Ga–H_i(-2) + 2 e⁻", "binding_eV": {"HSE06": 1.03}}], "between_neutral_defects_in_HSE06": {"binding_eV": {"HSE06": 1.89}, "with_their_carriers_in_the_crystal": ["v_Ga–H_i(-1)", "v_Ga(-1)", "H_i(+1)"]}}, "stable_charges_in_HSE06": [-1, -2], "charge_transition_levels": [{"transition": "(-1/-2)", "above_valence_band_eV": {"HSE06": 0.24}, "below_conduction_band_in_HSE06_eV": 0.52}], "parts_alone": {"v_Ga": {"stable_charges_in_HSE06": [-1, -2, -3], "charge_transition_levels": [{"transition": "(-1/-2)", "above_valence_band_eV": {"HSE06": 0.27}, "below_conduction_band_in_HSE06_eV": 0.49}, {"transition": "(-2/-3)", "above_valence_band_eV": {"HSE06": 0.4, "r2SCAN": 0.32, "r2SCAN_in_the_large_cell": 0.32}, "below_conduction_band_in_HSE06_eV": 0.35}]}, "H_i": {"stable_charges_in_HSE06": [1, -1], "charge_transition_levels": [{"transition": "(+1/-1)", "above_valence_band_eV": {"HSE06": 0.49, "r2SCAN": 0.3, "r2SCAN_in_the_large_cell": 0.31}, "below_conduction_band_in_HSE06_eV": 0.27}], "levels_of_metastable_charges_between": [{"transition": "(0/-1)", "above_valence_band_eV": {"HSE06": 0.17, "r2SCAN": 0.05, "r2SCAN_in_the_large_cell": 0.05}, "below_conduction_band_in_HSE06_eV": 0.59}]}}, "states": [{"method": "HSE06, with r²SCAN's change to the finer mesh in its energy", "charge": -1, "stable_for_fermi_levels_eV": [0.0, 0.24], "net_spin_μB": 1, "structure": "One H lies between the sites, with 1 Sb at 1.70 Å. A 4-fold site of Ga is empty, 1.18 Å from the H. Its largest moments, in μB, are 0.18 on Sb and 0.16 on Sb.", "energy_eV": {"HSE06": 3770.367}, "of_which_Kumagai_Oba_correction_eV": 0.116, "nearest_atoms": ["H -0.37 -0.32 0.33", "Sb -1.30 -1.33 1.33", "Sb -0.95 1.68 -1.67", "Sb 1.79 -1.01 -1.68", "Sb 1.79 1.68 1.01", "Ga -2.75 0.36 2.78", "Ga -2.75 -2.78 -0.36", "Ga 0.41 -2.77 2.77"], "next_state_found": {"method": "HSE06", "higher_by_eV": {"HSE06": 0.58}, "net_spin_μB": 1, "structure": "One H lies between the sites, with 1 Ga at 1.77 Å and 1 Sb at 1.84 Å. A 4-fold site of Ga is empty, 3.86 Å from the H. Its largest moments, in μB, are 0.28 on Sb."}}, {"method": "HSE06, with r²SCAN's change to the finer mesh in its energy", "charge": -2, "stable_for_fermi_levels_eV": [0.24, 0.76], "net_spin_μB": 0, "structure": "One H lies between the sites, with 1 Sb at 1.70 Å. A 4-fold site of Ga is empty, 1.18 Å from the H.", "energy_eV": {"HSE06": 3770.605}, "of_which_Kumagai_Oba_correction_eV": 0.339, "nearest_atoms": ["H 0.33 0.36 0.33", "Sb 1.32 1.31 1.32", "Sb -1.68 0.97 -1.68", "Sb -1.70 -1.70 1.01", "Sb 1.01 -1.70 -1.70", "Ga -0.37 2.75 2.77", "Ga 2.77 2.75 -0.38", "Ga 2.76 -0.40 2.76"], "next_state_found": {"method": "HSE06", "higher_by_eV": {"HSE06": 0.56}, "net_spin_μB": 0, "structure": "One H lies between the sites, with 1 Ga at 1.67 Å and 1 Sb at 1.95 Å. A 4-fold site of Ga is empty, 3.51 Å from the H. Of the host's other atoms, these have drawn together: Sb–Sb from 4.34 to 3.27 Å."}}], "search": {"charges_tried": [-4, -3, -2, -1, 0, 1, 2], "r2SCAN_relaxations_in_the_small_cell": 382, "r2SCAN_relaxations_in_the_main_cell": 40, "HSE06_relaxations": 6}, "host_crystal": {"lattice": "relaxed in r²SCAN", "primitive_cell_Å": ["3.0663 -3.0663 0.0000", "-3.0662 0.0000 -3.0659", "3.0663 3.0663 0.0000"], "atoms_Å": ["Ga 3.0663 3.0663 0.0000", "Sb 1.5332 -1.5332 -1.5330"], "static_permittivity_in_r2SCAN_xx_yy_zz": [16.8, 16.8, 16.8], "supercells": {"small": {"atoms": 64, "nearest_image_Å": 12.3}, "main": {"atoms": 216, "nearest_image_Å": 18.4, "matrix": [[3, 6, 3], [3, 0, 3], [3, 0, -3]], "k_point": [0.23, -0.23, -0.25]}, "large": {"atoms": 384, "nearest_image_Å": 24.5}}}, "notes_on_the_results": {"notes_with_values_in_HSE06_unless_they_name_another_method": ["v_Ga–H_i(0) has a state whose carrier is too diffuse for this cell (31% of it is on the far half of the atoms), which isn't counted. As the cell gives it, it would be stable by up to 0.06 eV, so a level near that band may be missing.", "v_Ga(-1) has another spin within 0.1 eV, so its spin is undecided.", "v_Ga(0) has a state whose carrier is too diffuse for this cell (33% of it is on the far half of the atoms), which isn't counted. As the cell gives it, it would be stable by up to 0.13 eV, so a level near that band may be missing.", "H_i(-1) has more of the host's atoms off their sites than at +1, so its further carriers may be held by the rearranged host as much as by the defect."]}, "run_times": ["search of many r²SCAN relaxations, four at a time, in the small cell, 12 runs (63 to 65 atoms): 684 to 2,900 s each on 16 vCPUs (AMD EPYC).", "r²SCAN relaxation, in the main cell, 41 runs: 6 to 27 s each on one H100.", "HSE06 band edges, in the primitive cell (2 atoms): 10 s on 32 vCPUs (AMD EPYC).", "r²SCAN band edges, in the primitive cell, 2 runs (2 atoms): 6 to 26 s each on 32 vCPUs (AMD EPYC).", "HSE06 relaxation, in the main cell, 7 runs: 19 to 98 s each on one H100.", "r²SCAN single point, in the main cell on 2×2×2 k-points, 12 runs: 12 to 26 s each on one H100.", "r²SCAN single point, in the main cell, 3 runs: 5 to 9 s each on one H100.", "r²SCAN relaxation, in the large cell, 4 runs: 14 to 40 s each on one H100."]}